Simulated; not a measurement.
{"series": "the step X• + HF → X–F + H (X is the site's own atom), at the dangling bonds in a stack of GeO₂ on Ge(001)", "what_changes": "the site", "about": "These values are gathered from the members' own records, and the series may have further members that aren't given here. A pair of members is compared in the methods that have both. The methods disagree on it if two put it in opposite orders, each by more than any stated margin, and it's otherwise too close to tell if one is within that margin. Signs are counted likewise. A percentage is null where the mean size is within the margin. Agreement between methods doesn't show that they're right.", "quantities": [{"quantity": "the barrier from the start, in eV", "methods_and_checks": ["Plane-wave PAW DFT, with waves that fade out about a cutoff of 510 eV and end at 561, the one k-point (¼, ¼, ¼) and 0.01 eV of Gaussian smearing. A learned potential proposed each route, and r²SCAN and HSE06 each relaxed its ends and its elastic band, unless a member's note says otherwise. The other hybrids are single points on HSE06's path, and the other functionals on r²SCAN's. Each member has its own lowest route, so the partner atoms can differ, as well as what the series changes. A route has a start and an end. Each is this route's own local minimum, with the reactants or the products side by side, and their lowest form can lie well under it. A site alone was relaxed once from the clean stack's structure, with no search for lower forms. Against 10 measured activation energies of H₂'s reaction with dangling bonds and of the H's loss, with zero-point terms, HSE06 was 0.35 eV off on average (16% of their size). That missed our marks, but beat predicting no change between like cases. The others' mean misses were: HISS 0.36 eV (17%), r²SCAN 0.39 eV (18%). At the Si and Ge of a channel, its barriers counted from H₂ in the gas were on average 0.33 eV too low (21%), and its energies to free an H atom 0.48 eV too high (18%). Some of the measured barriers count from H₂ dissolved in the oxide, which could move that first error by 0.1 eV (6%) either way. Those are all in Si, SiGe, SiC or SiO₂, and no other material's, passivant's or step's energy was checked."], "members": [{"member": "a dangling bond on Ge, backed by three Ge, at H101, 1.5 Å into the Ge from interface 2, Ge(001) under GeO₂", "note": "In HSE06 and r²SCAN the H that is given off ends bonded to Ge11, and not as a free atom.", "HISS": 1.8, "LC-ωPBE": 1.93, "r²SCAN": 1.56, "r²SCAN+rVV10": 1.58, "RPBE": 1.41}, {"member": "a dangling bond on Ge, backed by three Ge, at H102, 1.5 Å into the Ge from interface 2, Ge(001) under GeO₂", "note": "In HSE06 and r²SCAN the H that is given off ends bonded to Ge3 and Ge4, and not as a free atom. In HSE06 the path passes a well of at least 0.32 eV, so it is more than one step, and only one of its tops was climbed. In r²SCAN the path passes a well of at least 0.35 eV, so it is more than one step, and only one of its tops was climbed. In r²SCAN another route's start, with the reactants placed otherwise, lies 0.12 eV under this one's, so the barrier from there is that much higher.", "HSE06": 1.27, "HISS": 1.21, "LC-ωPBE": 1.08, "r²SCAN": 1.15, "r²SCAN+rVV10": 1.16, "RPBE": 1.37}, {"member": "a dangling bond on Ge, backed by three Ge, at H98, 0.9 Å into the Ge from interface 1, Ge(001) under GeO₂", "note": "In HSE06 the path from the end has to climb at least 0.32 eV out of a well past the top, which is more than its barrier. So no rate is given that way. In HSE06 the path passes a well of at least 0.32 eV, so it is more than one step, and only one of its tops was climbed. In r²SCAN an atom over 5 Å away moves by over 0.4 Å between the ends, so the energies may include a change in the stack itself. In r²SCAN the end lies under 0.03 eV below the top, and so is hardly a minimum."}, {"member": "a dangling bond on Ge, backed by three O, at H104, 3.7 Å into the amorphous GeO₂ from interface 2, Ge(001) under GeO₂", "note": "In HSE06 the band stopped short, with forces of up to 0.10 eV/Å on it and 0.01 on its top.", "HISS": 1.9, "LC-ωPBE": 1.86, "r²SCAN": 1.67, "r²SCAN+rVV10": 1.67, "RPBE": 1.91}, {"member": "a dangling bond on Ge, backed by two Ge and one O, at H99, 0.9 Å into the Ge from interface 1, Ge(001) under GeO₂", "note": "In HSE06 the band stopped short, with forces of up to 0.44 eV/Å on it and 0.06 on its top. In HSE06 the path passes a well of at least 0.76 eV, so it is more than one step, and only one of its tops was climbed. In HSE06 the path dips at least 0.76 eV under its end on that side of the top, so the barrier from that dip is higher. In r²SCAN the program warned that an end may lie above its minimum, which would make the barrier from it too low. In r²SCAN the path from the end has to climb at least 1.16 eV out of a well past the top, which is more than its barrier. So no rate is given that way. In r²SCAN the path passes a well of at least 1.16 eV, so it is more than one step, and only one of its tops was climbed. In r²SCAN the path dips at least 1.03 eV under its start on that side of the top, so the barrier from that dip is higher. In r²SCAN the path dips at least 0.62 eV under its end on that side of the top, so the barrier from that dip is higher."}]}, {"quantity": "the reverse barrier, in eV", "methods_and_checks": ["Plane-wave PAW DFT, with waves that fade out about a cutoff of 510 eV and end at 561, the one k-point (¼, ¼, ¼) and 0.01 eV of Gaussian smearing. A learned potential proposed each route, and r²SCAN and HSE06 each relaxed its ends and its elastic band, unless a member's note says otherwise. The other hybrids are single points on HSE06's path, and the other functionals on r²SCAN's. Each member has its own lowest route, so the partner atoms can differ, as well as what the series changes. A route has a start and an end. Each is this route's own local minimum, with the reactants or the products side by side, and their lowest form can lie well under it. A site alone was relaxed once from the clean stack's structure, with no search for lower forms. Against 10 measured activation energies of H₂'s reaction with dangling bonds and of the H's loss, with zero-point terms, HSE06 was 0.35 eV off on average (16% of their size). That missed our marks, but beat predicting no change between like cases. The others' mean misses were: HISS 0.36 eV (17%), r²SCAN 0.39 eV (18%). At the Si and Ge of a channel, its barriers counted from H₂ in the gas were on average 0.33 eV too low (21%), and its energies to free an H atom 0.48 eV too high (18%). Some of the measured barriers count from H₂ dissolved in the oxide, which could move that first error by 0.1 eV (6%) either way. Those are all in Si, SiGe, SiC or SiO₂, and no other material's, passivant's or step's energy was checked."], "members": [{"member": "a dangling bond on Ge, backed by three Ge, at H101, 1.5 Å into the Ge from interface 2, Ge(001) under GeO₂", "note": "In HSE06 and r²SCAN the H that is given off ends bonded to Ge11, and not as a free atom.", "HSE06": 0.47, "HISS": 0.62, "LC-ωPBE": 0.88, "r²SCAN": 0.48, "r²SCAN+rVV10": 0.47, "RPBE": 0.32}, {"member": "a dangling bond on Ge, backed by three Ge, at H102, 1.5 Å into the Ge from interface 2, Ge(001) under GeO₂", "note": "In HSE06 and r²SCAN the H that is given off ends bonded to Ge3 and Ge4, and not as a free atom. In HSE06 the path passes a well of at least 0.32 eV, so it is more than one step, and only one of its tops was climbed. In r²SCAN the path passes a well of at least 0.35 eV, so it is more than one step, and only one of its tops was climbed. In r²SCAN another route's start, with the reactants placed otherwise, lies 0.12 eV under this one's, so the barrier from there is that much higher.", "HSE06": 0.63, "HISS": 0.71, "LC-ωPBE": 0.71, "r²SCAN": 0.6, "r²SCAN+rVV10": 0.58, "RPBE": 0.54}, {"member": "a dangling bond on Ge, backed by three Ge, at H98, 0.9 Å into the Ge from interface 1, Ge(001) under GeO₂", "note": "In HSE06 the path from the end has to climb at least 0.32 eV out of a well past the top, which is more than its barrier. So no rate is given that way. In HSE06 the path passes a well of at least 0.32 eV, so it is more than one step, and only one of its tops was climbed. In r²SCAN an atom over 5 Å away moves by over 0.4 Å between the ends, so the energies may include a change in the stack itself. In r²SCAN the end lies under 0.03 eV below the top, and so is hardly a minimum.", "HSE06": 0.03, "HISS": 0.06, "LC-ωPBE": 0.08, "r²SCAN": 0.01, "r²SCAN+rVV10": 0.01, "RPBE": 0.01}, {"member": "a dangling bond on Ge, backed by three O, at H104, 3.7 Å into the amorphous GeO₂ from interface 2, Ge(001) under GeO₂", "note": "In HSE06 the band stopped short, with forces of up to 0.10 eV/Å on it and 0.01 on its top.", "HSE06": 0.64, "HISS": 0.83, "LC-ωPBE": 0.82, "r²SCAN": 0.38, "r²SCAN+rVV10": 0.38, "RPBE": 0.47}, {"member": "a dangling bond on Ge, backed by two Ge and one O, at H99, 0.9 Å into the Ge from interface 1, Ge(001) under GeO₂", "note": "In HSE06 the band stopped short, with forces of up to 0.44 eV/Å on it and 0.06 on its top. In HSE06 the path passes a well of at least 0.76 eV, so it is more than one step, and only one of its tops was climbed. In HSE06 the path dips at least 0.76 eV under its end on that side of the top, so the barrier from that dip is higher. In r²SCAN the program warned that an end may lie above its minimum, which would make the barrier from it too low. In r²SCAN the path from the end has to climb at least 1.16 eV out of a well past the top, which is more than its barrier. So no rate is given that way. In r²SCAN the path passes a well of at least 1.16 eV, so it is more than one step, and only one of its tops was climbed. In r²SCAN the path dips at least 1.03 eV under its start on that side of the top, so the barrier from that dip is higher. In r²SCAN the path dips at least 0.62 eV under its end on that side of the top, so the barrier from that dip is higher.", "HSE06": 0.21, "HISS": 0.35, "LC-ωPBE": 0.31, "r²SCAN": 0.13, "r²SCAN+rVV10": 0.15, "RPBE": 0.02}], "agreement": {"margin": 0.05, "all methods": {"on_each_member's_sign": {"agree": 3, "disagree": 0, "too_close_to_tell": 2}, "on_each_pair's_order": {"agree": 6, "disagree": 3, "too_close_to_tell": 1}}, "HISS against HSE06": {"on_each_member's_sign": {"agree": 4, "disagree": 0, "too_close_to_tell": 1}, "on_each_pair's_order": {"agree": 9, "disagree": 0, "too_close_to_tell": 1}, "mean_difference": 0.118, "mean_absolute_difference_as_percent_of_the_mean_size": 29.8, "mean_absolute_difference_in_changes_between_members_as_percent_of_their_mean_size": 23.8}, "LC-ωPBE against HSE06": {"on_each_member's_sign": {"agree": 4, "disagree": 0, "too_close_to_tell": 1}, "on_each_pair's_order": {"agree": 7, "disagree": 2, "too_close_to_tell": 1}, "mean_difference": 0.164, "mean_absolute_difference_as_percent_of_the_mean_size": 41.4, "mean_absolute_difference_in_changes_between_members_as_percent_of_their_mean_size": 50.0}, "r²SCAN against HSE06": {"on_each_member's_sign": {"agree": 4, "disagree": 0, "too_close_to_tell": 1}, "on_each_pair's_order": {"agree": 8, "disagree": 1, "too_close_to_tell": 1}, "mean_difference": -0.076, "mean_absolute_difference_as_percent_of_the_mean_size": 20.2, "mean_absolute_difference_in_changes_between_members_as_percent_of_their_mean_size": 36.6}, "r²SCAN+rVV10 against HSE06": {"on_each_member's_sign": {"agree": 4, "disagree": 0, "too_close_to_tell": 1}, "on_each_pair's_order": {"agree": 8, "disagree": 1, "too_close_to_tell": 1}, "mean_difference": -0.078, "mean_absolute_difference_as_percent_of_the_mean_size": 19.7, "mean_absolute_difference_in_changes_between_members_as_percent_of_their_mean_size": 34.1}, "RPBE against HSE06": {"on_each_member's_sign": {"agree": 3, "disagree": 0, "too_close_to_tell": 2}, "on_each_pair's_order": {"agree": 8, "disagree": 0, "too_close_to_tell": 2}, "mean_difference": -0.124, "mean_absolute_difference_as_percent_of_the_mean_size": 31.3, "mean_absolute_difference_in_changes_between_members_as_percent_of_their_mean_size": 25.6}}}, {"quantity": "the reaction energy, in eV", "methods_and_checks": ["Plane-wave PAW DFT, with waves that fade out about a cutoff of 510 eV and end at 561, the one k-point (¼, ¼, ¼) and 0.01 eV of Gaussian smearing. A learned potential proposed each route, and r²SCAN and HSE06 each relaxed its ends and its elastic band, unless a member's note says otherwise. The other hybrids are single points on HSE06's path, and the other functionals on r²SCAN's. Each member has its own lowest route, so the partner atoms can differ, as well as what the series changes. A route has a start and an end. Each is this route's own local minimum, with the reactants or the products side by side, and their lowest form can lie well under it. A site alone was relaxed once from the clean stack's structure, with no search for lower forms. Against 10 measured activation energies of H₂'s reaction with dangling bonds and of the H's loss, with zero-point terms, HSE06 was 0.35 eV off on average (16% of their size). That missed our marks, but beat predicting no change between like cases. The others' mean misses were: HISS 0.36 eV (17%), r²SCAN 0.39 eV (18%). At the Si and Ge of a channel, its barriers counted from H₂ in the gas were on average 0.33 eV too low (21%), and its energies to free an H atom 0.48 eV too high (18%). Some of the measured barriers count from H₂ dissolved in the oxide, which could move that first error by 0.1 eV (6%) either way. Those are all in Si, SiGe, SiC or SiO₂, and no other material's, passivant's or step's energy was checked."], "members": [{"member": "a dangling bond on Ge, backed by three Ge, at H101, 1.5 Å into the Ge from interface 2, Ge(001) under GeO₂", "note": "In HSE06 and r²SCAN the H that is given off ends bonded to Ge11, and not as a free atom.", "HSE06": 1.16, "HISS": 1.17, "LC-ωPBE": 1.05, "r²SCAN": 1.09, "r²SCAN+rVV10": 1.11, "RPBE": 1.1}, {"member": "a dangling bond on Ge, backed by three Ge, at H102, 1.5 Å into the Ge from interface 2, Ge(001) under GeO₂", "note": "In HSE06 and r²SCAN the H that is given off ends bonded to Ge3 and Ge4, and not as a free atom. In HSE06 the path passes a well of at least 0.32 eV, so it is more than one step, and only one of its tops was climbed. In r²SCAN the path passes a well of at least 0.35 eV, so it is more than one step, and only one of its tops was climbed. In r²SCAN another route's start, with the reactants placed otherwise, lies 0.12 eV under this one's, so the barrier from there is that much higher.", "HSE06": 0.63, "HISS": 0.5, "LC-ωPBE": 0.37, "r²SCAN": 0.55, "r²SCAN+rVV10": 0.58, "RPBE": 0.83}, {"member": "a dangling bond on Ge, backed by three Ge, at H98, 0.9 Å into the Ge from interface 1, Ge(001) under GeO₂", "note": "In HSE06 the path from the end has to climb at least 0.32 eV out of a well past the top, which is more than its barrier. So no rate is given that way. In HSE06 the path passes a well of at least 0.32 eV, so it is more than one step, and only one of its tops was climbed. In r²SCAN an atom over 5 Å away moves by over 0.4 Å between the ends, so the energies may include a change in the stack itself. In r²SCAN the end lies under 0.03 eV below the top, and so is hardly a minimum.", "RPBE": 1.99}, {"member": "a dangling bond on Ge, backed by three O, at H104, 3.7 Å into the amorphous GeO₂ from interface 2, Ge(001) under GeO₂", "note": "In HSE06 the band stopped short, with forces of up to 0.10 eV/Å on it and 0.01 on its top.", "HISS": 1.07, "LC-ωPBE": 1.04, "r²SCAN": 1.29, "r²SCAN+rVV10": 1.29, "RPBE": 1.44}, {"member": "a dangling bond on Ge, backed by two Ge and one O, at H99, 0.9 Å into the Ge from interface 1, Ge(001) under GeO₂", "note": "In HSE06 the band stopped short, with forces of up to 0.44 eV/Å on it and 0.06 on its top. In HSE06 the path passes a well of at least 0.76 eV, so it is more than one step, and only one of its tops was climbed. In HSE06 the path dips at least 0.76 eV under its end on that side of the top, so the barrier from that dip is higher. In r²SCAN the program warned that an end may lie above its minimum, which would make the barrier from it too low. In r²SCAN the path from the end has to climb at least 1.16 eV out of a well past the top, which is more than its barrier. So no rate is given that way. In r²SCAN the path passes a well of at least 1.16 eV, so it is more than one step, and only one of its tops was climbed. In r²SCAN the path dips at least 1.03 eV under its start on that side of the top, so the barrier from that dip is higher. In r²SCAN the path dips at least 0.62 eV under its end on that side of the top, so the barrier from that dip is higher.", "HSE06": 1.51, "HISS": 1.44, "LC-ωPBE": 1.3, "r²SCAN": 1.42, "r²SCAN+rVV10": 1.4}]}, {"quantity": "the top's height over the separated reactants, with the site neutral, any molecule in the gas and any carrier at the band edge of Ge, in eV", "methods_and_checks": ["Plane-wave PAW DFT, with waves that fade out about a cutoff of 510 eV and end at 561, the one k-point (¼, ¼, ¼) and 0.01 eV of Gaussian smearing. A learned potential proposed each route, and r²SCAN and HSE06 each relaxed its ends and its elastic band, unless a member's note says otherwise. The other hybrids are single points on HSE06's path, and the other functionals on r²SCAN's. Each member has its own lowest route, so the partner atoms can differ, as well as what the series changes. A route has a start and an end. Each is this route's own local minimum, with the reactants or the products side by side, and their lowest form can lie well under it. A site alone was relaxed once from the clean stack's structure, with no search for lower forms. Against 10 measured activation energies of H₂'s reaction with dangling bonds and of the H's loss, with zero-point terms, HSE06 was 0.35 eV off on average (16% of their size). That missed our marks, but beat predicting no change between like cases. The others' mean misses were: HISS 0.36 eV (17%), r²SCAN 0.39 eV (18%). At the Si and Ge of a channel, its barriers counted from H₂ in the gas were on average 0.33 eV too low (21%), and its energies to free an H atom 0.48 eV too high (18%). Some of the measured barriers count from H₂ dissolved in the oxide, which could move that first error by 0.1 eV (6%) either way. Those are all in Si, SiGe, SiC or SiO₂, and no other material's, passivant's or step's energy was checked."], "members": [{"member": "a dangling bond on Ge, backed by three Ge, at H101, 1.5 Å into the Ge from interface 2, Ge(001) under GeO₂", "note": "In HSE06 and r²SCAN the H that is given off ends bonded to Ge11, and not as a free atom.", "HSE06": 1.54, "HISS": 1.65, "r²SCAN+rVV10": 1.08}, {"member": "a dangling bond on Ge, backed by three Ge, at H102, 1.5 Å into the Ge from interface 2, Ge(001) under GeO₂", "note": "In HSE06 and r²SCAN the H that is given off ends bonded to Ge3 and Ge4, and not as a free atom. In HSE06 the path passes a well of at least 0.32 eV, so it is more than one step, and only one of its tops was climbed. In r²SCAN the path passes a well of at least 0.35 eV, so it is more than one step, and only one of its tops was climbed. In r²SCAN another route's start, with the reactants placed otherwise, lies 0.12 eV under this one's, so the barrier from there is that much higher.", "HSE06": 1.38, "HISS": 1.29, "LC-ωPBE": 1.19, "r²SCAN": 1.05, "r²SCAN+rVV10": 0.9}, {"member": "a dangling bond on Ge, backed by three Ge, at H98, 0.9 Å into the Ge from interface 1, Ge(001) under GeO₂", "note": "In HSE06 the path from the end has to climb at least 0.32 eV out of a well past the top, which is more than its barrier. So no rate is given that way. In HSE06 the path passes a well of at least 0.32 eV, so it is more than one step, and only one of its tops was climbed. In r²SCAN an atom over 5 Å away moves by over 0.4 Å between the ends, so the energies may include a change in the stack itself. In r²SCAN the end lies under 0.03 eV below the top, and so is hardly a minimum."}, {"member": "a dangling bond on Ge, backed by three O, at H104, 3.7 Å into the amorphous GeO₂ from interface 2, Ge(001) under GeO₂", "note": "In HSE06 the band stopped short, with forces of up to 0.10 eV/Å on it and 0.01 on its top.", "HISS": 1.5, "LC-ωPBE": 1.47, "r²SCAN": 1.09, "r²SCAN+rVV10": 0.94, "RPBE": 1.96}, {"member": "a dangling bond on Ge, backed by two Ge and one O, at H99, 0.9 Å into the Ge from interface 1, Ge(001) under GeO₂", "note": "In HSE06 the band stopped short, with forces of up to 0.44 eV/Å on it and 0.06 on its top. In HSE06 the path passes a well of at least 0.76 eV, so it is more than one step, and only one of its tops was climbed. In HSE06 the path dips at least 0.76 eV under its end on that side of the top, so the barrier from that dip is higher. In r²SCAN the program warned that an end may lie above its minimum, which would make the barrier from it too low. In r²SCAN the path from the end has to climb at least 1.16 eV out of a well past the top, which is more than its barrier. So no rate is given that way. In r²SCAN the path passes a well of at least 1.16 eV, so it is more than one step, and only one of its tops was climbed. In r²SCAN the path dips at least 1.03 eV under its start on that side of the top, so the barrier from that dip is higher. In r²SCAN the path dips at least 0.62 eV under its end on that side of the top, so the barrier from that dip is higher."}]}, {"quantity": "the reaction energy between the separated reactants and products, in eV", "methods_and_checks": ["Plane-wave PAW DFT, with waves that fade out about a cutoff of 510 eV and end at 561, the one k-point (¼, ¼, ¼) and 0.01 eV of Gaussian smearing. A learned potential proposed each route, and r²SCAN and HSE06 each relaxed its ends and its elastic band, unless a member's note says otherwise. The other hybrids are single points on HSE06's path, and the other functionals on r²SCAN's. Each member has its own lowest route, so the partner atoms can differ, as well as what the series changes. A route has a start and an end. Each is this route's own local minimum, with the reactants or the products side by side, and their lowest form can lie well under it. A site alone was relaxed once from the clean stack's structure, with no search for lower forms. Against 10 measured activation energies of H₂'s reaction with dangling bonds and of the H's loss, with zero-point terms, HSE06 was 0.35 eV off on average (16% of their size). That missed our marks, but beat predicting no change between like cases. The others' mean misses were: HISS 0.36 eV (17%), r²SCAN 0.39 eV (18%). At the Si and Ge of a channel, its barriers counted from H₂ in the gas were on average 0.33 eV too low (21%), and its energies to free an H atom 0.48 eV too high (18%). Some of the measured barriers count from H₂ dissolved in the oxide, which could move that first error by 0.1 eV (6%) either way. Those are all in Si, SiGe, SiC or SiO₂, and no other material's, passivant's or step's energy was checked."], "members": [{"member": "a dangling bond on Ge, backed by three Ge, at H101, 1.5 Å into the Ge from interface 2, Ge(001) under GeO₂", "note": "In HSE06 and r²SCAN the H that is given off ends bonded to Ge11, and not as a free atom.", "HSE06": 1.4, "HISS": 1.29, "LC-ωPBE": 1.1, "r²SCAN": 1.29, "r²SCAN+rVV10": 1.2, "RPBE": 1.71}, {"member": "a dangling bond on Ge, backed by three Ge, at H102, 1.5 Å into the Ge from interface 2, Ge(001) under GeO₂", "note": "In HSE06 and r²SCAN the H that is given off ends bonded to Ge3 and Ge4, and not as a free atom. In HSE06 the path passes a well of at least 0.32 eV, so it is more than one step, and only one of its tops was climbed. In r²SCAN the path passes a well of at least 0.35 eV, so it is more than one step, and only one of its tops was climbed. In r²SCAN another route's start, with the reactants placed otherwise, lies 0.12 eV under this one's, so the barrier from there is that much higher.", "HISS": 1.69, "LC-ωPBE": 1.5, "r²SCAN": 1.71, "RPBE": 2.22}, {"member": "a dangling bond on Ge, backed by three Ge, at H98, 0.9 Å into the Ge from interface 1, Ge(001) under GeO₂", "note": "In HSE06 the path from the end has to climb at least 0.32 eV out of a well past the top, which is more than its barrier. So no rate is given that way. In HSE06 the path passes a well of at least 0.32 eV, so it is more than one step, and only one of its tops was climbed. In r²SCAN an atom over 5 Å away moves by over 0.4 Å between the ends, so the energies may include a change in the stack itself. In r²SCAN the end lies under 0.03 eV below the top, and so is hardly a minimum.", "LC-ωPBE": 1.32, "r²SCAN": 1.58, "r²SCAN+rVV10": 1.5, "RPBE": 2.02}, {"member": "a dangling bond on Ge, backed by three O, at H104, 3.7 Å into the amorphous GeO₂ from interface 2, Ge(001) under GeO₂", "note": "In HSE06 the band stopped short, with forces of up to 0.10 eV/Å on it and 0.01 on its top.", "HSE06": 0.81, "HISS": 0.6, "LC-ωPBE": 0.58, "r²SCAN": 0.78, "r²SCAN+rVV10": 0.69, "RPBE": 1.3}, {"member": "a dangling bond on Ge, backed by two Ge and one O, at H99, 0.9 Å into the Ge from interface 1, Ge(001) under GeO₂", "note": "In HSE06 the band stopped short, with forces of up to 0.44 eV/Å on it and 0.06 on its top. In HSE06 the path passes a well of at least 0.76 eV, so it is more than one step, and only one of its tops was climbed. In HSE06 the path dips at least 0.76 eV under its end on that side of the top, so the barrier from that dip is higher. In r²SCAN the program warned that an end may lie above its minimum, which would make the barrier from it too low. In r²SCAN the path from the end has to climb at least 1.16 eV out of a well past the top, which is more than its barrier. So no rate is given that way. In r²SCAN the path passes a well of at least 1.16 eV, so it is more than one step, and only one of its tops was climbed. In r²SCAN the path dips at least 1.03 eV under its start on that side of the top, so the barrier from that dip is higher. In r²SCAN the path dips at least 0.62 eV under its end on that side of the top, so the barrier from that dip is higher.", "HSE06": 1.43, "HISS": 1.3, "LC-ωPBE": 1.17, "r²SCAN": 1.31, "r²SCAN+rVV10": 1.21, "RPBE": 1.82}]}]}